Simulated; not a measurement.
{"formula": "Zr9S2", "space_group": "I4_1/amd", "property": "orbital make-up of the electronic states", "method": {"name": "r²SCAN, with Löwdin's projections of the states", "program": "our DFT code", "known_error": "In our tests on 61 crystals, our DFT code and VASP agreed within 0.05 eV on a centre and 1 point on a share nine times in ten, but another choice of orbitals often changes a share by 10 to 60% of itself, and typically moves a centre by 0.1 eV, or by 0.3 for an early metal's d and 0.7 for a metal's p."}, "notes": ["Our DFT code projects the states on free atoms' orbitals, made orthogonal by Löwdin's method, and our own script averages over energy, so counts and shares are approximate.", "A shell's centre is the mean energy of the middle 80% of its filled states, over all its element's atoms, and its marks are the means around their 10% and 90% points. Its count includes its share of the bonds, so a formally empty shell has one too.", "Energies are from the Fermi level, and states are counted down to −17 eV. A shell may have gaps between its marks, so its centre is a mean and needn't be a level. Weight in a distant band can pull a mark far out, and the centre too.", "Densities of states are of both spins, and are converged to about 5%, except beside narrow peaks and in dips. Those at the Fermi level are averaged over about 0.1 eV, so beside a steep edge they take in its tail.", "The rest of the states lies in shells that aren't named, such as most elements' outer s, or in no orbital, as between the atoms. Most metals' empty p shells aren't projected on, so their neighbours' counts and shares take in part of that weight."], "structure": {"origin_choice": 2, "cell": {"a": 9.814, "c": 19.215}, "sites": [["Zr", "8e", 0, 0.25, 0.0089], ["Zr", "16f", 0.1785, 0, 0], ["Zr", "16h", 0, 0.03, 0.8572], ["Zr", "16h", 0, 0.0782, 0.5702], ["Zr", "16h", 0, 0.1039, 0.3009], ["S", "16g", 0.2721, 0.5221, 0.875]], "relaxed_in": "r²SCAN", "starting_structure": "a measured one from the Crystallography Open Database"}, "values": {"filled_shells": {"Zr 4d": {"electrons_per_atom": 3.1, "centre_eV": -1.34, "lower_mark_eV": -4.3, "upper_mark_eV": -0.3}, "S 3p": {"electrons_per_atom": 4.4, "centre_eV": -5.84, "lower_mark_eV": -6.4, "upper_mark_eV": -4.1}}, "states_at_the_fermi_level_per_eV_per_atom": 0.93, "mean_states_per_eV_per_atom_in_ranges_from_the_fermi_level": {"−1.5 to 0 eV": 1.2, "−0.3 to 0 eV": 0.98, "0 to 0.3 eV": 0.66, "0 to 1.5 eV": 0.79}, "shares_at_the_fermi_level_percent": {"Zr 4d": 82, "S 3p": 1, "the rest": 17}, "states_at_the_fermi_level_per_eV_per_atom_of_its_element": {"Zr 4d": 0.93, "S 3p": 0.071}}, "ground_state": {"method": "r²SCAN", "program": "our DFT code", "energy_above_hull_meV_per_atom": 0, "magnetic_order": "none"}, "notes_on_the_results": {"notes": ["Within 1.5 eV of the Fermi level the density of states, per eV and atom and averaged over about 0.1 eV, is highest (1.48) at −0.90 eV. It stays above half of that from −2.28 to +0.13 eV. Within 1.5 eV of the Fermi level it is lowest (0.54) at +0.25 eV."]}, "run_times": {"this_property": ["Our DFT code, r²SCAN single point with density of states (44 atoms, 4×4×4 k-mesh, 8×8×8 k-mesh for the density of states): 2.2 min on 16 vCPUs (AMD EPYC)."]}}